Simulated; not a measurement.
{"formula": "MgTi2O4", "space_group": "P1", "property": "relaxed structure and formation energy", "method": {"name": "r²SCAN+U (U = 1.4 eV on Ti)", "program": "dft", "known_error": "On oxides and halides with a U in our tests, it missed measured formation enthalpies by 0.03 eV per atom and volumes by 1% on average. Its competing phases and elements may have used any of our builds. Put on one zero, their energies agreed within 0.13 meV per atom in nine of ten, but about one magnetic run in fifty ended in another state."}, "notes": ["A learned potential took the relaxation's first steps, and DFT finished it. No distortion of lower symmetry was looked for, except any that an order of spins or orbitals brings, so the crystal may be unstable against one.", "The hull is built from a list of measured and predicted phases of these elements, in the same method. Most of those were relaxed by a learned potential and then loosely by DFT, which in a few left the potential's cell as it was.", "The energies of the metals with a U, and of O₂, F₂ and Cl₂, each have a shift that is fitted to measured formation enthalpies.", "A label such as Mg1 counts that element's sites, in the structure's order.", "The formation energy is relative to hcp Mg, Ti's fitted energy and O₂'s fitted energy.", "Its gap is called direct or indirect in the zone of the magnetic cell, which is twice as large as the crystal's primitive cell and folds its bands.", "In our tests on six oxides and oxyhalides of Ti or V with one d electron, the gap in r²SCAN with a U was 0.1 to 0.7 eV too narrow in three, but about 0.8 too wide in the three whose measured gaps are only 0.1 to 0.2 eV.", "r²SCAN+U can choose the wrong magnetic order, or give one to a crystal that really has none.", "A U can give moments to a compound with one d electron that really has none, as it does the metal SrVO₃, and VO₂, whose ions really pair.", "With a U, an order of the d orbitals can distort a crystal far more than it really does."], "caution": "Some of these results are doubtful; see the notes after them.", "values": {"formation_energy_eV_per_atom": -3.098, "energy_above_hull_meV_per_atom": 32, "band_gap_eV": 1.21, "gap_is_direct": false, "least_direct_gap_eV": 1.38, "density_g_per_cm3": 3.92, "volume_Å3_per_atom": 11.15, "magnetic_order": "antiferromagnetic", "kind_of_order_is_decided_in_this_method": true, "net_moment_μB_per_formula_unit": 0.0, "dimensions_of_bonding": 3, "is_polar": true, "nearest_neighbours_Å": {"Ti–O": 1.95, "Mg–O": 1.97}, "neighbours": {"Mg1": "4 O (1 at 1.97 and 3 at 1.98 Å) [MgO₄ tetrahedron]", "Mg2": "6 O (1 at 2.08, 4 at 2.09 and 1 at 2.10 Å) [MgO₆ octahedron, angles 84 to 96°]", "Ti1, Ti2 and Ti4": "6 O at 1.96 to 2.12 Å [TiO₆ octahedron, angles 84 to 95°]", "Ti3": "4 O (1 at 1.95 and 3 at 1.96 Å) [TiO₄ tetrahedron, angles 106 to 112°]", "O1, O3 and O5": "2 Ti at 1.96 to 2.09 Å and 2 Mg at 1.98 to 2.09 Å", "O2, O6 and O8": "1 Mg at 1.97 to 2.09 Å and 3 Ti at 1.96 to 2.12 Å", "O4": "3 Ti (1 at 1.96, 1 at 2.05 and 1 at 2.11 Å) and 1 Mg at 2.10 Å", "O7": "4 Ti (1 at 1.95 and 3 at 2.12 Å)"}, "shortest_distances_of_other_pairs_Å": {"Ti–Ti": 2.93, "Mg–Ti": 2.98, "Mg–Mg": 3.51}, "lowest_mixture_of_other_formulas": [{"formula": "Ti2O3", "space_group": "Immm", "share_of_atoms": 0.714, "formation_energy_eV_per_atom": -3.146, "structure_is_from": "OQMD"}, {"formula": "MgO", "space_group": "Fm-3m", "share_of_atoms": 0.286, "formation_energy_eV_per_atom": -3.047, "structure_is_from": "the Materials Project"}], "energy_above_that_mixture_meV_per_atom": 20}, "measured": ["Measured on MgTi2O4 (spinel, Fd-3m): density 4.05 g/cm³ (pycnometry)."], "structure": {"cell": {"a": 5.978, "b": 6.022, "c": 6.052, "alpha": 60.43, "beta": 60.41, "gamma": 89.93}, "sites": [["Mg", "1a", 0, 0, 0], ["Mg", "1a", 0.3772, 0.1293, 0.247], ["Ti", "1a", 0.372, 0.6332, 0.7438], ["Ti", "1a", 0.3775, 0.6328, 0.2515], ["Ti", "1a", 0.7534, 0.2597, 0.4931], ["Ti", "1a", 0.8859, 0.6341, 0.7364], ["O", "1a", 0.1169, 0.8628, 0.2843], ["O", "1a", 0.1356, 0.3965, 0.7301], ["O", "1a", 0.1462, 0.8704, 0.7291], ["O", "1a", 0.1522, 0.3976, 0.2297], ["O", "1a", 0.5986, 0.8616, 0.2626], ["O", "1a", 0.6088, 0.3853, 0.7651], ["O", "1a", 0.6186, 0.8668, 0.7636], ["O", "1a", 0.6399, 0.3967, 0.2085]], "relaxed_in": "r²SCAN+U (U = 1.4 eV on Ti)", "before_relaxation": {"source": "a calculated one from the Materials Project", "space_group": "R3m", "cell": {"a": 5.933, "c": 15.231}, "sites": [["Mg", "3a", 0, 0, 0], ["Mg", "3a", 0, 0, 0.3664], ["Ti", "3a", 0, 0, 0.615], ["Ti", "9b", 0.1602, 0.8398, 0.8263], ["O", "3a", 0, 0, 0.2341], ["O", "3a", 0, 0, 0.7373], ["O", "9b", 0.1569, 0.8431, 0.0858], ["O", "9b", 0.1749, 0.8251, 0.5777]]}}, "notes_on_the_results": {"notes": ["The crystal's relaxation began in space group R3m with 14 atoms in the primitive cell, and didn't keep that symmetry.", "Through its 4 O, Mg1 shares corners with 3 Mg (Mg–O–Mg 120 to 123°) and 9 Ti. Through its 6 O, Mg2 shares edges with 6 Ti, and corners with 3 Mg (Mg–O–Mg 120 to 123°) and 3 Ti. Through their 6 O, Ti1, Ti2 and Ti4 each share edges with 2 Mg and 4 Ti, and corners with 3 Mg and 3 Ti (Ti–O–Ti 118 to 127°). Through its 4 O, Ti3 shares corners with 3 Mg and 9 Ti (Ti–O–Ti 118 to 127°).", "The crystal lies 32 meV per atom above another structure of this formula, one from the Materials Project in space group P4_1. That structure has a formation energy of −3.130 eV per atom and 11.2 Å³ per atom, and is listed with 28 atoms in its primitive cell. On its own mesh of k-points, that structure's gap is 1.3 eV in r²SCAN+U (a full calculation may find another magnetic order, and a gap that differs by about 1 eV).", "Occupations of the d shells' natural orbitals, out of 1 for each spin, with U = 1.4 eV on Ti: Ti3, majority 0.96, 0.20, 0.19, 0.15, 0.13 and minority 0.17 × 2, 0.15, 0.10, 0.08; Ti2, majority 0.93, 0.25, 0.20, 0.15, 0.12 and minority 0.23, 0.20, 0.10 × 2, 0.08; Ti1, majority 0.93, 0.25, 0.20, 0.15, 0.12 and minority 0.23, 0.20, 0.12, 0.10, 0.07; Ti4, majority 0.91, 0.25, 0.21, 0.16, 0.12 and minority 0.23, 0.20, 0.11, 0.10, 0.08.", "The electrons with a U may settle in several states, and this is the lowest that a search found in this cell. The orbitals with a U have less symmetry than the starting structure, and the atoms were free to follow."]}, "run_times": {"relaxation_and_ground_state": ["The learned potential PET-MAD, first guess at the structure, which DFT may not use (14 atoms): 15 s on 4 vCPUs (AMD EPYC).", "r²SCAN+U single point, 2 runs (14 atoms, 4×4×4 k-mesh, spin-polarised): 22 to 72 s each on 4 vCPUs (AMD EPYC).", "r²SCAN+U search for the lowest filling of the orbitals, 3 runs (spin-polarised, light settings): from 57 s (28 atoms, 12 k-points) to 4.0 min (14 atoms, 16 k-points) on 4 vCPUs (AMD EPYC), summing to 7.5 min.", "r²SCAN+U single point, 15 runs (14 atoms, 4×4×4 k-mesh): from 12 s (light settings) to 39 s (spin-polarised) on 4 vCPUs (AMD EPYC), summing to 6.0 min.", "r²SCAN+U single point, 29 runs (28 atoms, spin-polarised, light settings): from 9 s (18 k-points) to 17 s (32 k-points) on 16 vCPUs (AMD EPYC), summing to 6.6 min.", "r²SCAN+U relaxation, 11 runs (spin-polarised): from 28 s (14 atoms, 252 k-points, 2 steps) to 2.4 min (14 atoms, 288 k-points, 9 steps) on 16 vCPUs (AMD EPYC), summing to 11 min.", "r²SCAN+U single point with band energies, 2 runs (28 atoms, 126 k-points, spin-polarised): 60 s (bands at 58 k-points) and 92 s (bands at 145 k-points) on 16 vCPUs (AMD EPYC).", "Together these used 6.3 vCPU-hours."]}}